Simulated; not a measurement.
{"formula": "Ag2Nb4O11", "space_group": "R-3c", "property": "elastic stiffness", "method": {"name": "r²SCAN, from the stresses under strains of about 1% with the atoms relaxed, at 0 K", "program": "dft", "known_error": "In our tests of r²SCAN on semiconductors and insulators without moments, the bulk modulus was typically 6% from the measured one (167 crystals), and the shear modulus 4%, mostly too high (57)."}, "notes": ["The constants are the independent ones, in Voigt's notation, with x along a and y in the plane of a and b.", "The remaining notes are on the crystal's structure and ground state.", "A measured crystal that otherwise matches it is reported with a distortion to a lower symmetry, which the calculated one lacks.", "r²SCAN puts Cu's and Ag's filled d levels too high, so such a compound's gap is typically 0.8 to 1.5 eV too narrow, and can close."], "values": {"bulk_modulus_GPa": null, "shear_modulus_GPa": null, "young_modulus_GPa": null, "poisson_ratio": null, "elastically_stable": false, "elastic_constants_GPa": {"C11": 193, "C12": 209, "C13": 105, "C33": 308, "C44": 73.4, "C14": -6.0}, "density_g_per_cm3": 6.15}, "structure": {"cell": {"a": 6.218, "c": 36.953}, "sites": [["Ag", "12c", 0, 0, 0.1702], ["Nb", "6b", 0, 0, 0], ["Nb", "18e", 0.3628, 0, 0.25], ["O", "12c", 0, 0, 0.0933], ["O", "18e", 0.7533, 0, 0.25], ["O", "36f", 0.0354, 0.2773, 0.531]], "relaxed_in": "r²SCAN", "starting_structure": "a calculated one from the Materials Project"}, "ground_state": {"method": "r²SCAN", "program": "dft", "energy_above_hull_meV_per_atom": 8, "magnetic_order": "none"}, "notes_on_the_results": {"notes": ["The crystal is mechanically unstable, and has no moduli: a strain in the proportions ε₅ = 0.1, ε₆ = 1 lowers its energy."]}, "run_times": {"this_property": ["r²SCAN relaxation in a fixed cell for the elastic constants, 5 runs (34 atoms, 50 k-points): from 14 s (4 steps) to 35 s (6 steps) on 16 vCPUs (AMD EPYC), summing to 2.3 min."]}}